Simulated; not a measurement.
{"formula": "YVFe2", "space_group": "P4/mmm", "property": "plasma frequency and Fermi velocity", "method": {"name": "r²SCAN", "program": "The DFT code and BoltzTraP2 26.3.1", "known_error": "In our tests on 28 metals, its plasma frequencies missed the measured ones by 13% in the median and were mostly too high, most of all in the magnets Fe and FeSn, at 1.7 and 2.6 times the measured."}, "notes": ["BoltzTraP2 interpolated the bands from 288 irreducible k-points. The sums over the Fermi surface are at 300 K, without spin–orbit coupling. The plasma frequency is Drude's, unscreened. All electrons are taken to have one mean free path λ, which isn't calculated. Correlations that make electrons heavier are left out.", "These are the figures of the magnetic order that is given, and can change much with that order.", "The remaining notes are on the crystal's structure and ground state.", "r²SCAN puts the magnetic metals Cr, Fe and Co too low in energy beside many of their compounds, so one that has been made can seem unstable, most of all where that element is among its competing phases.", "r²SCAN can give a metal moments that are too large, or that the real one lacks, and can choose the wrong order."], "values": {"plasma_frequency_eV": 3.81, "rms_fermi_velocity_1e5_m_per_s": 2.61, "resistivity_times_mean_free_path_1e-16_ohm_m2": 10.6, "lowest_plasma_frequency_eV": 2.88, "highest_plasma_frequency_eV": 4.2, "resistivity_times_mean_free_path_along_best_axis_1e-16_ohm_m2": 9.17, "resistivity_times_mean_free_path_along_worst_axis_1e-16_ohm_m2": 15.3, "spin_polarisation_of_current_percent": 20}, "structure": {"cell": {"a": 3.103, "c": 6.812}, "sites": [["Y", "1a", 0, 0, 0], ["V", "1b", 0, 0, 0.5], ["Fe", "2h", 0.5, 0.5, 0.3106]], "relaxed_in": "r²SCAN", "starting_structure": "a guess, made by putting other elements into a known structure and scaling its cell"}, "ground_state": {"method": "r²SCAN", "program": "dft", "energy_above_hull_meV_per_atom": 265, "magnetic_order": "ferrimagnetic"}, "notes_on_the_results": {"notes": ["The plasma frequency is 4.20 eV in the ab plane and 2.88 along c, with a root mean square of 3.81.", "The resistivity times λ is 9.17 × 10⁻¹⁶ Ω m² in the ab plane and 15.3 along c, with a harmonic mean of 10.6.", "The mean plasma frequency is 2.96 eV for the majority spin and 2.40 eV for the minority spin, which add in squares. In these sums the two spins have 0.37 and 0.96 states per eV and atom, with root-mean-square velocities of 3.83 and 1.94 × 10⁵ m/s. With one relaxation time, the current's spin polarisation is 20%, in favour of the majority spin."]}, "run_times": {"this_property": ["r²SCAN single point with band energies, 3 runs (4 atoms, 3,150 k-points, spin-polarised): from 12 s (bands at 126 k-points) to 14 s (bands at 320 k-points) on 16 vCPUs (AMD EPYC), summing to 38 s.", "BoltzTraP2, band interpolation and Boltzmann transport, 2 runs (4 atoms): 7 s (9 bands, 126 irreducible k-points) and 12 s (10 bands, 288 irreducible k-points) on 4 vCPUs (AMD EPYC).", "Together these used 11 vCPU-minutes."]}}